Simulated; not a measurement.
{"formula": "Ta2Ni", "space_group": "I4/mcm", "property": "Bader charges", "method": {"name": "r²SCAN, with Bader's analysis of the density", "program": "our DFT code", "known_error": "In our tests on over 100 crystals, our DFT code's and VASP's mean charges of an element differed by 0.01 e in the median, and by about 0.3 e at most, in perchlorates, where our DFT code's match a calculation with all the electrons."}, "notes": ["A Bader charge is not an oxidation state: in a salt it's usually smaller, and in an alloy it also counts how the atoms share the space.", "Our own script averages the atoms' charges, and gives any maximum of the density on a bond between two like atoms of a non-metal or metalloid to those atoms.", "Electrons between the atoms, as in an electride, count as an atom's unless the density has a maximum there.", "The values leave out spin–orbit coupling."], "structure": {"cell": {"a": 6.19, "c": 4.84}, "sites": [["Ta", "8h", 0.1591, 0.6591, 0], ["Ni", "4a", 0, 0, 0.25]], "relaxed_in": "r²SCAN", "starting_structure": "a measured one from the Crystallography Open Database"}, "values": {"mean_charges_e": {"Ta": 0.64, "Ni": -1.29}, "mean_basin_volumes_Å3": {"Ta": 16.1, "Ni": 14.2}}, "ground_state": {"method": "r²SCAN", "program": "our DFT code", "energy_above_hull_meV_per_atom": 0, "magnetic_order": "none"}, "run_times": {"this_property": ["Our DFT code, r²SCAN single point with Bader charges (6 atoms, 10×10×10 k-mesh): 30 s on 4 vCPUs (Intel Xeon)."]}}